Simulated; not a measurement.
{"formula": "CuInTe2", "space_group": "I-42d", "property": "an insulator's optical gap, which is its quasiparticle gap less the exciton's binding", "method": {"name": "G₀W₀ with the Wannier–Mott model, starting from the crystal as relaxed in r²SCAN+rVV10", "program": "dft", "as_run": ["Optical gap by G₀W₀, with the Wannier–Mott model in place of the Bethe–Salpeter equation, in the DFT code, from r²SCAN's states on its structure from r²SCAN+rVV10. Spin–orbit coupling, phonons and the ions' screening are left out."], "by_quantity": ["optical gap: G₀W₀ and the Wannier–Mott model, for the lowest exciton, which may be dark or indirect; with the binding by the Wannier–Mott model"], "in_general": "The lowest singlet exciton's binding energy is taken off G₀W₀'s gap from r²SCAN. Spin–orbit coupling, phonons and the ions' screening are left out. The result missed 45 measured optical gaps above 3 eV by 0.4 eV on average, against HSE06's 0.8. It averaged 0.3 eV too low above 5 eV. Those tests extrapolated the basis, where this calculation takes the DFT code's correction for it, and their errors needn't hold where compact d or f levels form a band edge. The DFT code calculates the quasiparticle levels and solves the equation. Our own scripts extrapolate both in k-points, apply the DFT code's correction for the incomplete basis, subtract the binding from the gap, and use the Wannier–Mott formula for an exciton that is too wide.", "caveats": ["No parameter was fitted to measurement, but r²SCAN is G₀W₀'s usual start here because it came nearest to measured gaps in tests, which may have included this crystal."]}, "notes": ["Optical gap by G₀W₀, with the Wannier–Mott model in place of the Bethe–Salpeter equation, in the DFT code, from r²SCAN's states on its structure from r²SCAN+rVV10. Spin–orbit coupling, phonons and the ions' screening are left out."], "caution": "Some of these results are doubtful; see the notes after them.", "values": {"optical_gap_by_G₀W₀_and_the_Wannier–Mott_model_in_eV": "0.97 (with the binding by the Wannier–Mott model)", "energy_of_the_lowest_direct_exciton_by_G₀W₀_and_the_Wannier–Mott_model_in_eV": 0.97, "excess_of_the_least_direct_gap_over_the_band_gap_by_G₀W₀_before_the_exciton_in_eV": 0, "binding_energy_of_the_exciton_that_the_optical_gap_counts_in_eV": "0.0 (by the Wannier–Mott model)", "band_gap_by_G₀W₀_before_the_exciton_in_eV": 0.97, "is_found_to_have_a_dark_or_weak_lowest_exciton_with_no_bright_line_within_0.4_eV_(counted_as_no_if_its_brightness_isn't_calculated)": false}, "structure": {"cell": {"a": 6.199, "c": 12.415}, "sites": [["Cu", "4a", 0, 0, 0], ["In", "4b", 0, 0, 0.5], ["Te", "8d", 0.2156, 0.25, 0.125]], "relaxed_in": "r²SCAN+rVV10", "starting_structure": "a measured one from the Crystallography Open Database"}, "notes_on_the_results": {"notes": ["Band gap by G₀W₀: 0.97 eV, direct, at Γ.", "The bands' curvature at r²SCAN's least direct gap suggests an exciton with a radius of 157 Å, too wide for the equation's k-meshes, so the equation wasn't tried. The Wannier–Mott model stands in, with r²SCAN's masses and an electronic permittivity of 11.75 by perturbation theory. It gives a binding energy of 0.00 eV. The exciton's brightness isn't calculated.", "Optical gap: 0.97 eV, with a numerical error of about 0.25 eV. That error's share from the basis isn't measured for this crystal, but is taken as 40% of G₀W₀'s correction for it, and at least 0.25 eV.", "The compact d levels of Cu converge very slowly with the basis in GW, so where they form a band edge, the gap rests on the DFT code's correction for that basis, and may be off by a few tenths of an eV. Spin–orbit coupling narrows r²SCAN's gap by 0.18 eV, which isn't included."], "on_the_method": {"caveats": ["The bands' curvature at r²SCAN's least direct gap suggests an exciton with a radius of 157 Å, too wide for the equation's k-meshes, so the equation wasn't tried. The Wannier–Mott model stands in, with r²SCAN's masses and an electronic permittivity of 11.75 by perturbation theory. It gives a binding energy of 0.00 eV.", "The compact d levels of Cu converge very slowly with the basis in GW, so where they form a band edge, the gap rests on the DFT code's correction for that basis, and may be off by a few tenths of an eV."], "uncertainty_of_the_calculation": {"optical gap": "0.25 eV"}}}, "run_times": {"this_calculation": ["G₀W₀@r²SCAN quasiparticle energies with their ground state (8 atoms, 32 k-points, 606 bands, 100 eV screening cutoff): 7.8 min on 4 vCPUs (Intel Xeon).", "G₀W₀@r²SCAN quasiparticle energies with their ground state (8 atoms, 75 k-points, 606 bands, 100 eV screening cutoff): 9.3 min on 16 vCPUs (AMD EPYC).", "G₀W₀@r²SCAN quasiparticle energies without the basis correction, with their ground state (8 atoms, 75 k-points, 606 bands, 100 eV screening cutoff): 2.0 min on 16 vCPUs (Intel Xeon).", "G₀W₀@r²SCAN quasiparticle energies with the basis correction, with their ground state (8 atoms, 75 k-points, 374 bands, 100 eV screening cutoff): 1.8 min on 16 vCPUs (Intel Xeon).", "r²SCAN+rVV10 single point with band energies (8 atoms, 5×5×5 k-mesh, bands at 15 k-points): 24 s on 4 vCPUs (Intel Xeon).", "r²SCAN single point, 2 runs (8 atoms): 7 s (36 k-points) and 16 s (144 k-points) on 4 vCPUs (Intel Xeon).", "r²SCAN single point with band energies, 4 runs (8 atoms): from 11 s (75 k-points, bands at 7 k-points) to 38 s (5×5×5 k-mesh, bands at 61 k-points) on 4 vCPUs (Intel Xeon), summing to 97 s.", "r²SCAN DFPT permittivity and Born charges with their ground state (8 atoms, 392 k-points, 896-point k-mesh for the field's response in a reduced basis): 13 min on 16 vCPUs (Intel Xeon).", "r²SCAN+SOC single point with band energies (8 atoms, 75 k-points, with a search for the band edges over many further k-points): 2.5 min on 16 vCPUs (Intel Xeon).", "r²SCAN+SOC single point with band energies (8 atoms, 75 k-points, bands at 7 k-points): 65 s on 4 vCPUs (Intel Xeon).", "Together these used 8.4 vCPU-hours."]}}